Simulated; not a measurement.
{"formula": "Sn2S3", "space_group": "P2_1/m", "property": "surface energy and band edges", "of": {"face": "(1 0 -1)", "termination": "SnS, with S at 0.32 Å beneath it as cut"}, "method": {"name": "r²SCAN+rVV10 on a slab, with HSE06 for the band edges that are marked so", "program": "dft", "known_error": "In our tests on ten faces, ionisation energies were on average 0.4 eV off in HSE06 and 0.8 in r²SCAN, and up to 1.1 and 1.7 too low (MgO), and seven faces' affinities 0.3 and 0.4 eV off on average, and up to 0.9 and 1.2; the surface energy is untested."}, "notes": ["Layers, chains or molecules can stay where the learned potential left them, with forces under the limit, so the outer atoms' moves are unsure.", "The cut breaks no bond between nearest neighbours.", "The slab is bare and stoichiometric. A learned potential (PET-OMat) chose its cut and starting positions, from which r²SCAN+rVV10 relaxed it, with its middle held. A reconstruction may have been missed.", "The values leave out spin–orbit coupling."], "caution": "The crystal's structure or ground state is in some doubt; see the notes after the results.", "values": {"surface_energy_J_per_m2": 0.18, "cleavage_energy_meV_per_A2": 21.9, "ionisation_energy_eV": 5.41, "electron_affinity_eV": 4.86, "ionisation_energy_hse06_eV": 5.61, "electron_affinity_hse06_eV": 4.66, "gap_at_face_eV": 0.55, "tensile_surface_stress_averaged_over_directions_N_per_m": 0.3, "outer_atoms_move_out_from_slab_middle_A": {"Sn": -0.04, "S": 0.1}}, "measured": ["Measured on Sn2S3 (Pnma): electron affinity 3.56 eV (single crystal, 300 K, XPS and IPES).", "Measured on Sn2S3 (Pnma): ionisation energy 4.66 eV (single crystal, 300 K, XPS)."], "structure": {"cell": {"a": 7.651, "b": 3.755, "c": 8.511, "beta": 98.19}, "sites": [["Sn", "2e", 0.1163, 0.25, 0.3408], ["Sn", "2e", 0.6715, 0.25, 0.1319], ["S", "2e", 0.1152, 0.25, 0.8987], ["S", "2e", 0.5564, 0.25, 0.8297], ["S", "2e", 0.7972, 0.25, 0.4401]], "relaxed_in": "r²SCAN+rVV10", "starting_structure": "a calculated one from the Alexandria database", "slab": {"atoms": 40, "thickness_A": 24.3, "surface_cell": {"a": 3.76, "b": 10.6, "gamma": 90.0}}}, "ground_state": {"method": "r²SCAN+rVV10", "program": "dft", "energy_above_hull_meV_per_atom": 72, "magnetic_order": "none"}, "notes_on_the_results": {"notes": ["The remaining notes are on the crystal's structure and ground state.", "The crystal lies 72 meV per atom above another structure of this formula, a measured one (COD 9011236) in space group Pnma.", "At its size, the gap in r²SCAN+rVV10 is typically 20 to 40% too narrow, by our tests, and can be under half the real one."]}, "run_times": {"this_property": ["The learned potential PET-OMat, first guess at the structure, which DFT may not use (10 atoms): 12 s on 4 vCPUs (Intel Xeon).", "The learned potential PET-OMat, screening and relaxations of candidate slabs, 3 runs (at most 128 atoms): from 42 s (1 face) to 4.3 min (14 faces) on 16 vCPUs, summing to 6.1 min.", "r²SCAN+rVV10 relaxation in a fixed cell, 8 runs (18 k-points, cell with vacuum): from 25 s (20 atoms, 7 steps) to 52 s (30 atoms, 8 steps) on 16 vCPUs (Intel Xeon), summing to 4.8 min.", "r²SCAN+rVV10 single point, 19 runs: from 5 s (10 atoms, 160 k-points) to 2.9 min (60 atoms, 64 k-points, cell with vacuum) on 16 vCPUs, summing to 13 min.", "r²SCAN+rVV10 single point, 5 runs: from 13 s (10 atoms, 128 k-points) to 26 s (20 atoms, 10 k-points, cell with vacuum) on 4 vCPUs (Intel Xeon), summing to 1.8 min.", "r²SCAN+rVV10 single point with band energies, 4 runs (cell with vacuum): from 51 s (40 atoms, 24 k-points, bands at 21 k-points) to 81 s (30 atoms, 32 k-points, bands at 26 k-points) on 16 vCPUs (Intel Xeon), summing to 4.3 min.", "r²SCAN+rVV10 single point with band energies, 2 runs (10 atoms, bands at 1 k-point): 9 s (80 k-points) and 11 s (72 k-points) on 4 vCPUs (Intel Xeon).", "HSE06 single point with band energies (10 atoms, 72 k-points, bands at 5 k-points): 26 s on 16 vCPUs (AMD EPYC).", "HSE06 single point, 4 runs (cell with vacuum): from 62 s (20 atoms, 15 k-points) to 1.8 min (20 atoms, 10 k-points) on 16 vCPUs (Intel Xeon), summing to 5.5 min.", "Together these used 9.2 vCPU-hours.", "These runs were for 5 cuts of its faces together."]}}